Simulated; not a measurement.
{"formula": "SbOF3", "space_group": "P-1", "property": "electronic permittivity and Born charges", "method": {"name": "HSE06 perturbation theory, with the ions held, on the structure from r²SCAN+rVV10", "program": "dft", "known_error": "In our tests of HSE06 on 19 crystals without moments, the electronic permittivity was typically 2% from the measured one, and at worst 35% too low."}, "notes": ["The indices and the reflectance, at normal incidence, hold well below the gap and above the vibrations, and the polarisability is by Clausius and Mossotti's relation. A single permittivity is a mean over directions, and the single index and the reflectance follow from the mean electronic permittivity. The principal indices are listed lowest first, and the birefringence is their spread.", "Tensors have x along a and y in the plane of a and b, and a Born tensor is that of the atom at its site's listed position, with a row for each direction of the field. An element's sites are numbered in the structure's order.", "The structure's stability wasn't tested in HSE06.", "The values leave out spin–orbit coupling.", "The remaining notes are on the crystal's structure and ground state.", "The gap of a halide in r²SCAN+rVV10 is typically 25 to 35% too narrow, by our tests."], "caution": "The crystal's structure or ground state is in some doubt; see the notes after the results.", "values": {"electronic_permittivity": 2.24, "refractive_index": 1.5, "principal_refractive_indices": [1.436, 1.514, 1.535], "birefringence": 0.099, "reflectance_below_the_gap": 0.039, "electronic_polarisability_Å3_per_formula_unit": 5.33, "electronic_permittivity_tensor": [[2.13, -0.01, -0.12], [-0.01, 2.3, -0.03], [-0.12, -0.03, 2.29]], "born_charges_e": [{"site": "Sb1", "mean": 4.26, "tensor": [[3.83, -0.09, -0.84], [-0.13, 3.77, -0.54], [-0.78, 0.18, 5.19]]}, {"site": "Sb2", "mean": 4.23, "tensor": [[3.61, -0.18, -0.26], [-0.1, 5.38, 0.16], [-0.31, -0.43, 3.71]]}, {"site": "O1", "mean": -1.49, "tensor": [[-1.16, 0.37, 0.61], [0.36, -1.47, -0.61], [0.56, -0.57, -1.85]]}, {"site": "O2", "mean": -1.51, "tensor": [[-1.02, -0.3, 0.25], [-0.32, -2.17, 0.64], [0.3, 0.69, -1.33]]}, {"site": "F1", "mean": -1.12, "tensor": [[-0.79, 0.07, 0.54], [0.02, -0.65, 0.17], [0.53, 0.12, -1.91]]}, {"site": "F2", "mean": -0.76, "tensor": [[-0.54, 0.03, 0.07], [0.05, -0.91, -0.17], [0.1, -0.07, -0.84]]}, {"site": "F3", "mean": -1.16, "tensor": [[-0.91, 0.3, -0.11], [0.32, -1.97, 0.35], [-0.06, 0.13, -0.6]]}, {"site": "F4", "mean": -0.8, "tensor": [[-0.82, -0.1, -0.08], [-0.07, -0.65, 0.04], [-0.19, -0.06, -0.93]]}, {"site": "F5", "mean": -0.84, "tensor": [[-1.11, -0.18, -0.05], [-0.13, -0.63, -0.01], [0.01, -0.04, -0.76]]}, {"site": "F6", "mean": -0.82, "tensor": [[-1.09, 0.07, -0.11], [0, -0.69, -0.03], [-0.15, 0.05, -0.68]]}]}, "structure": {"cell": {"a": 5.428, "b": 7.787, "c": 8.277, "alpha": 95.44, "beta": 115.02, "gamma": 100.42}, "sites": [["Sb", "2i", 0.0284, 0.0281, 0.2103], ["Sb", "2i", 0.0877, 0.3159, 0.5736], ["O", "2i", 0.0314, 0.7688, 0.6785], ["O", "2i", 0.1288, 0.8903, 0.3969], ["F", "2i", 0.0641, 0.8587, 0.0159], ["F", "2i", 0.184, 0.4475, 0.8003], ["F", "2i", 0.2336, 0.559, 0.5192], ["F", "2i", 0.3437, 0.1038, 0.9061], ["F", "2i", 0.4011, 0.1293, 0.2699], ["F", "2i", 0.4458, 0.2766, 0.6463]], "relaxed_in": "r²SCAN+rVV10", "starting_structure": "a calculated one from the Alexandria database"}, "ground_state": {"method": "r²SCAN+rVV10", "program": "dft", "energy_above_hull_meV_per_atom": 33, "magnetic_order": "none"}, "notes_on_the_results": {"notes": ["Light that passes straight through the layers has indices of 1.514 and 1.535, which differ by 0.021.", "The remaining notes are on the crystal's structure and ground state.", "The crystal's relaxation moved far from the starting structure.", "Another structure of this formula, one built by analogy with a form of IOF₃, in space group P2_12_12_1, whose strongest bonds, judged by their lengths, form a three-dimensional network, lies 27 meV per atom below the crystal."]}, "run_times": {"this_property": ["HSE06 single point (20 atoms, 12 k-points): 15 s on 16 vCPUs (Intel Xeon).", "HSE06 DFPT permittivity and Born charges with their ground state (20 atoms, 12 k-points, further k-points of its own for the field's response): 2.4 min on 16 vCPUs (Intel Xeon).", "Together these used 42 vCPU-minutes."]}}